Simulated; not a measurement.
{"formula": "CaBi2O6", "space_group": "P-31m", "property": "spin–orbit splittings at the band edges", "method": {"name": "r²SCAN with spin–orbit coupling", "program": "dft", "known_error": "In our tests on 11 semiconductors with no atom heavier than tellurium, r²SCAN's split-off energies were typically 5% under the measured ones (in Carrier and Wei, arXiv:cond-mat/0403409), while its gaps are usually too narrow, and its spin splittings have had only one test against measurement (Sakano et al., arXiv:1205.3005)."}, "notes": ["The bands, and so the gap, were made self-consistent with spin–orbit coupling, with no atom moved.", "The crystal has an inversion, which with time reversal keeps every level twofold, so no band's spins are split.", "Coordinates of k are in the reciprocal axes of the conventional cell.", "The remaining notes are on the crystal's structure and ground state.", "The gap in r²SCAN is typically 20 to 30% too narrow, by our tests."], "caution": "The crystal's structure or ground state is in some doubt; see the notes after the results.", "structure": {"cell": {"a": 5.534, "c": 5}, "sites": [["Ca", "1a", 0, 0, 0], ["Bi", "2d", "1/3", "2/3", 0.5], ["O", "6k", 0.36, 0, 0.2713]], "relaxed_in": "r²SCAN", "starting_structure": "a calculated one from the Open Quantum Materials Database"}, "values": {"r²SCAN_gap_without_the_coupling_eV": 1.61, "r²SCAN_gap_with_the_coupling_eV": 1.65, "valence_top_at": "near k = (0.33, 0.33, 0.26)", "conduction_bottom_at": "Γ", "valence_spin_splitting_meV": 0, "valence_spin_splitting_coefficient_α_eV_Å": 0, "conduction_spin_splitting_meV": 0, "conduction_spin_splitting_coefficient_α_eV_Å": 0}, "ground_state": {"method": "r²SCAN", "program": "dft", "energy_above_hull_meV_per_atom": 28, "magnetic_order": "none"}, "notes_on_the_results": {"notes": ["Without the coupling, neither edge is a threefold level that lies clear of the other bands, so no split-off energy is given.", "The remaining notes are on the crystal's structure and ground state.", "Learned potentials relaxed some other structures of this formula and put them higher, and DFT didn't calculate them, so one may still be lower."]}, "run_times": {"this_property": ["r²SCAN+SOC single point with band energies (9 atoms, 80 k-points, with a search for the band edges over many further k-points): 24 s on 16 vCPUs (AMD EPYC)."]}}